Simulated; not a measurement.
{"formula": "Ba2Si5N8", "space_group": "Pmn2_1", "property": "Seebeck coefficient against doping and temperature", "of": {"carriers": "holes"}, "method": {"name": "Boltzmann equation at a constant relaxation time, on HSE06's bands with spin–orbit coupling, as our own script fitted them to its levels and r²SCAN's", "program": "The DFT code and BoltzTraP2 26.3.1", "known_error": "In our only tests with gaps over 1 eV in r²SCAN, on three oxides and TiCoSb, whose gaps reach 2.2 eV, it fell short of all 14 measured coefficients, typically by a third. Our checks add no k-points between the lines that a note describes, so a value can occasionally be off by several times what they show, above all where many bands cross near an edge, as in a supercell."}, "notes": ["Each mass is that of one parabolic band with as many holes and the same conductivity or Seebeck coefficient.", "The values without an axis are for grains of all orientations side by side.", "While one sign of carrier conducts, the coefficient depends on how the relaxation time changes with energy, and not on its length. The second set of values has scattering in proportion to the density of states, which in doped crystals missed measurements by more, nearly always falling short, and sometimes had the wrong sign.", "The highest power factor is sought among the dopings of 10¹⁷ to 10²¹ per cm³ that give the coefficient the carriers' own sign, and leave the Fermi level within 0.5 eV of the gap.", "Doping only moves the Fermi level in the static crystal's bands, which is crude at 10²¹ per cm³. Phonon drag and polarons are left out, and whether the crystal can be so doped or so heated isn't calculated.", "The remaining notes are on the crystal's structure and ground state.", "The gap in r²SCAN is typically 20 to 30% too narrow, by our tests."], "values": {"net_doping_per_cm3": [1e+18, 1e+19, 1e+20, 1e+21], "seebeck_coefficient_microvolt_per_K": {"300 K": [675, 477, 281, 102], "600 K": [737, 539, 341, 142], "900 K": [769, 570, 372, 173]}, "seebeck_coefficient_with_scattering_by_density_of_states_microvolt_per_K": {"300 K": [640, 442, 247, 88], "600 K": [714, 516, 318, 125], "900 K": [746, 547, 349, 150]}, "seebeck_coefficient_by_axis_microvolt_per_K": {"a": {"300 K": [679, 481, 285, 106], "600 K": [738, 540, 342, 141], "900 K": [764, 566, 367, 166]}, "b": {"300 K": [647, 449, 252, 78], "600 K": [737, 539, 342, 167], "900 K": [803, 605, 408, 224]}, "c": {"300 K": [670, 472, 274, 73], "600 K": [724, 525, 327, 131], "900 K": [774, 576, 378, 189]}}, "conductivity_over_relaxation_time_1e18_per_ohm_m_s": {"300 K": [0.014, 0.14, 1.4, 13], "600 K": [0.012, 0.12, 1.2, 11], "900 K": [0.0099, 0.099, 0.98, 8.8]}, "conductivity_over_relaxation_time_by_axis_1e18_per_ohm_m_s": {"a": {"300 K": [0.034, 0.34, 3.4, 34], "600 K": [0.031, 0.31, 3.1, 28], "900 K": [0.025, 0.25, 2.5, 22]}, "b": {"300 K": [0.0043, 0.043, 0.41, 2.9], "600 K": [0.0032, 0.032, 0.31, 2.7], "900 K": [0.0028, 0.028, 0.28, 2.7]}, "c": {"300 K": [0.0028, 0.028, 0.28, 2.4], "600 K": [0.0022, 0.022, 0.22, 1.8], "900 K": [0.0017, 0.017, 0.17, 1.5]}}, "fermi_level_below_the_valence_band_top_eV": {"300 K": [-0.14, -0.08, -0.02, 0.08], "600 K": [-0.33, -0.22, -0.09, 0.05], "900 K": [-0.55, -0.37, -0.19, 0.01]}, "conductivity_mass_in_electron_masses": {"300 K": [2.0, 2.0, 2.1, 2.2], "600 K": [2.3, 2.3, 2.4, 2.6], "900 K": [2.9, 2.9, 2.9, 3.2]}, "seebeck_mass_in_electron_masses": {"300 K": [4.1, 4.1, 4.1, 3.7], "600 K": [3.3, 3.3, 3.3, 2.8], "900 K": [2.8, 2.8, 2.8, 2.5]}, "highest_power_factor_over_relaxation_time_1e10_W_per_m_K2_s": {"300 K": 16, "600 K": 24, "900 K": 27}, "doping_at_that_power_factor_per_cm3": {"300 K": 5e+20, "600 K": 6e+20, "900 K": 8e+20}, "seebeck_coefficient_at_that_power_factor_microvolt_per_K": {"300 K": 155, "600 K": 182, "900 K": 189}, "gap_of_these_bands_eV": 4.12}, "structure": {"cell": {"a": 5.784, "b": 6.968, "c": 9.387}, "sites": [["Ba", "2a", 0, 0.1201, 0], ["Ba", "2a", 0, 0.1442, 0.3676], ["Si", "2a", 0, 0.5804, 0.9072], ["Si", "2a", 0, 0.6001, 0.4712], ["Si", "2a", 0, 0.9475, 0.6903], ["Si", "4b", 0.2493, 0.6639, 0.1887], ["N", "2a", 0, 0.4235, 0.6031], ["N", "2a", 0, 0.5818, 0.0973], ["N", "2a", 0, 0.8014, 0.8386], ["N", "2a", 0, 0.8242, 0.5327], ["N", "4b", 0.2383, 0.0947, 0.6982], ["N", "4b", 0.2469, 0.554, 0.3611]], "relaxed_in": "r²SCAN", "starting_structure": "a calculated one from the Materials Project"}, "ground_state": {"method": "r²SCAN", "program": "dft", "energy_above_hull_meV_per_atom": 0, "magnetic_order": "none"}, "notes_on_the_results": {"notes": ["The bands are r²SCAN's, corrected by a fit to HSE06's own levels at 36 k-points. Near the edges the fit misses a point that is left out of it by about 2 meV, on average.", "The bands have a gap of 4.12 eV, against a gap of 3.34 eV in r²SCAN with spin–orbit coupling.", "Within 0.3 eV of their top, the valence bands have maxima at Γ (one valley), at the zone-boundary point k = (0, 0, 0.5) (one valley, 0.04 eV lower) and at a point near k = (0, 0.38, 0) (2 valleys, 0.27 eV lower). Here k is in the reciprocal axes of the conventional cell. Valleys with a barrier of under 15 meV between them count as one. Where two bands cross, the interpolation can make the crossing look like a valley.", "The sums count the calculated bands' states within 1.2 eV of the band edges, with BoltzTraP2's limit on the Fermi function's argument (fd._FD_XMAX) set to 60. For the second set, our script finds the mean squared velocity at each energy in bins of 0.005 meV, on up to eight randomly shifted k-meshes.", "BoltzTraP2 interpolated the bands from 483 k-points that symmetry leaves distinct, and misses further points near the edges by about 1 meV. The crystal's lattice planes lie up to 9.4 Å apart, so each k-point near a band edge was put on a line of 12 across the zone, at right angles to those planes. As a check, the sums were repeated with lines of half as many, and with a Fourier series that is smoother from one line to the next, each time with other random shifts. That changes the given tables of Seebeck coefficients and conductivities by 2% or less, with a coefficient's size taken as at least 86 μV/K and at most 500."]}, "run_times": {"this_property": ["r²SCAN+SOC single point with band energies, 9 runs (30 atoms, 24 k-points): from 24 s (bands at 6 k-points) to 5.3 min (bands at 90 k-points) on 16 vCPUs, summing to 19 min.", "Gaussian-process model of a hybrid's correction to the bands, 3 runs: 2 to 5 s each on 4 vCPUs (AMD EPYC), summing to 11 s.", "HSE06+SOC single point with band energies, 3 runs (30 atoms, 12 k-points, light settings): from 3.3 min (bands at 9 k-points) to 3.8 min (bands at 12 k-points) on 32 vCPUs (AMD EPYC), summing to 10 min.", "BoltzTraP2, band interpolation and Boltzmann transport, 3 runs (30 atoms, 30 bands): from 21 s (483 irreducible k-points) to 29 s (393 irreducible k-points) on 4 vCPUs (AMD EPYC), summing to 77 s.", "BoltzTraP2, band interpolation and search for valleys (30 atoms, 30 bands, 219 irreducible k-points): 3 s on 4 vCPUs (AMD EPYC).", "Together these used 11 vCPU-hours."]}}